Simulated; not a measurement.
{"formula": "La2HfN2Se2", "space_group": "I4/mmm", "property": "electric field gradients and quadrupole couplings", "method": {"name": "r²SCAN", "program": "dft", "known_error": "In our tests on 74 crystals, 83 quadrupole couplings of various elements lay typically 10% from the measured ones, and within 25% four times in five, though small ones can be far off."}, "notes": ["The gradients are for atoms at rest. Vzz is the tensor's principal value of largest size. A coupling is the size of eQVzz/h, for the isotope's tabulated quadrupole moment Q (Stone, IAEA, INDC(NDS)-0833, 2021).", "Spin–orbit coupling is left out, which can move the gradients at and beside Hf. In our tests it moved some heavy elements' by next to nothing, and Bi's in Bi₂Se₃ by over half.", "The remaining notes are on the crystal's structure and ground state.", "The gap in r²SCAN is typically 20 to 30% too narrow, by our tests.", "With spin–orbit coupling a gap in r²SCAN is usually too narrow, so it needn't be nearer the real one than the gap without."], "structure": {"cell": {"a": 4.275, "c": 15.422}, "sites": [["La", "4e", 0, 0, 0.3867], ["Hf", "2a", 0, 0, 0], ["N", "4c", 0, 0.5, 0], ["Se", "4e", 0, 0, 0.1772]], "relaxed_in": "r²SCAN", "starting_structure": "a calculated one from the Alexandria database"}, "values": {"sites": {"La": {"Vzz_1e21_V_per_m2": 2.58, "asymmetry": 0.0, "isotope": "139La", "quadrupole_coupling_size_MHz": 12.9, "highest_NQR_line_MHz": 2.76}, "Hf": {"Vzz_1e21_V_per_m2": 64.3, "asymmetry": 0.0, "isotope": "177Hf", "quadrupole_coupling_size_MHz": 5241, "highest_NQR_line_MHz": 1123}, "N": {"Vzz_1e21_V_per_m2": -4.02, "asymmetry": 0.4, "Vzz_axis": "at right angles to c (towards a neighbouring Hf)", "isotope": "14N", "quadrupole_coupling_size_MHz": 1.99, "highest_NQR_line_MHz": 1.69}, "Se": {"Vzz_1e21_V_per_m2": 2.88, "asymmetry": 0.0}}}, "ground_state": {"method": "r²SCAN", "program": "dft", "energy_above_hull_meV_per_atom": 29, "magnetic_order": "none"}, "notes_on_the_results": {"notes": ["By Löwdin's projections, N's p orbital along the axis of Vzz holds 1.51 electrons, and the two across it 1.36 each on average. These counts move charge from anions to cations, so they compare only between sites with like neighbours, and to about 0.03 electron. In our tests an imbalance of under 0.2 electron followed the gradient poorly."]}, "run_times": {"this_property": ["r²SCAN single point with electric field gradients (7 atoms, 288 k-points): 7 s on 4 vCPUs (AMD EPYC).", "r²SCAN single point (7 atoms, 288 k-points): 11 s on 4 vCPUs (AMD EPYC).", "Together these used 72 vCPU-seconds."]}}